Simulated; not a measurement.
{"formula": "Hg3PaS2Cl6", "space_group": "C2/m", "property": "plasma frequency and Fermi velocity", "method": {"name": "r²SCAN+rVV10", "program": "The DFT code and BoltzTraP2 26.3.1", "known_error": "In our tests on 28 metals, its plasma frequencies missed the measured ones by 13% in the median and were mostly too high, most of all in the magnets Fe and FeSn, at 1.7 and 2.6 times the measured."}, "notes": ["BoltzTraP2 interpolated the bands from 466 irreducible k-points. The sums over the Fermi surface are at 300 K, without spin–orbit coupling. The plasma frequency is Drude's, unscreened. All electrons are taken to have one mean free path λ, which isn't calculated. Correlations that make electrons heavier are left out.", "In reality an actinide's 5f bands are much changed by spin–orbit coupling and by correlation, which are left out, so these figures are only a rough guide wherever those bands reach the Fermi level.", "These are the figures of the magnetic order that is given, and can change much with that order.", "The remaining notes are on the crystal's structure and ground state.", "Few compounds of Pa have been made, so a missing competing phase is likelier than usual.", "A partly filled 5f shell has several states in r²SCAN, and a calculation can end in one that is up to 0.1 eV per atom above the lowest, with another gap and another ranking of the magnetic orders.", "r²SCAN+rVV10 can give a metal moments that are too large, or that the real one lacks, and can choose the wrong order."], "caution": "The crystal's structure or ground state is in some doubt; see the notes after the results.", "values": {"plasma_frequency_eV": 0.68, "rms_fermi_velocity_1e5_m_per_s": 1.28, "resistivity_times_mean_free_path_1e-16_ohm_m2": 263, "lowest_plasma_frequency_eV": 0.54, "highest_plasma_frequency_eV": 0.83, "resistivity_times_mean_free_path_along_best_axis_1e-16_ohm_m2": 169, "resistivity_times_mean_free_path_along_worst_axis_1e-16_ohm_m2": 405, "spin_polarisation_of_current_percent": -11}, "structure": {"cell": {"a": 14.992, "b": 7.505, "c": 6.471, "beta": 114.77}, "sites": [["Hg", "2a", 0, 0, 0], ["Hg", "4e", 0.25, 0.25, 0], ["Pa", "2d", 0, 0.5, 0.5], ["S", "4i", 0.1757, 0, 0.1075], ["Cl", "4i", 0.4049, 0, 0.0465], ["Cl", "8j", 0.1153, 0.2463, 0.4756]], "relaxed_in": "r²SCAN+rVV10", "starting_structure": "a calculated one from the Alexandria database"}, "ground_state": {"method": "r²SCAN+rVV10", "program": "dft", "energy_above_hull_meV_per_atom": 55, "magnetic_order": "ferromagnetic", "kind_of_order_is_decided_in_this_method": false}, "notes_on_the_results": {"notes": ["The plasma frequency is 0.83 eV at 8° from the normal to the bc plane, 0.63 along b and 0.54 at 8° from c, with a root mean square of 0.68.", "The resistivity times λ is 169 × 10⁻¹⁶ Ω m² at 2° from the normal to the bc plane, 331 along b and 405 at 2° from c, with a harmonic mean of 263.", "The mean plasma frequency is 0.45 eV for the majority spin and 0.51 eV for the minority spin, which add in squares. In these sums the two spins have 0.27 and 0.03 states per eV and atom, with root-mean-square velocities of 0.89 and 3.23 × 10⁵ m/s. With one relaxation time, the current's spin polarisation is 11%, in favour of the minority spin.", "The remaining notes are on the crystal's structure and ground state.", "The crystal's relaxation moved far from the starting structure.", "The crystal's strongest bonds, judged by their lengths, formed layers before its relaxation, and now form a three-dimensional network.", "The ground state's moments on protactinium are the spins alone, without the orbital moments that spin–orbit coupling brings. The real moments on protactinium, and their order, may be quite different, or they may vanish.", "The magnetic order is undecided, since the lowest states are too close to rank with confidence.", "The ground state's Fermi level lies about 0.3 eV above a gap of about 2.1 eV, with 1 electron between them for every 12 atoms. r²SCAN puts the filled 5f levels of protactinium too high and the empty ones too low, which can close a gap, and then makes its magnetic order unreliable. Such salts are usually insulators, so the real crystal may well have a gap."]}, "run_times": {"this_property": ["r²SCAN+rVV10 single point with band energies, 5 runs (12 atoms, 384 k-points, spin-polarised): from 52 s (bands at 65 k-points) to 88 s (bands at 320 k-points) on 16 vCPUs (Intel Xeon), summing to 5.8 min.", "BoltzTraP2, band interpolation and Boltzmann transport, 3 runs (12 atoms, 3 bands): from 3 s (65 irreducible k-points) to 4 s (466 irreducible k-points) on 4 vCPUs (AMD EPYC), summing to 10 s.", "Together these used 94 vCPU-minutes."]}}